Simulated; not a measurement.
{"formula": "Ca2Mg2Zn", "space_group": "C2/c", "property": "orbital make-up of the electronic states", "method": {"name": "r²SCAN, with Löwdin's projections of the states", "program": "our DFT code", "known_error": "In our tests on 61 crystals, our DFT code and VASP agreed within 0.05 eV on a centre and 1 point on a share nine times in ten, but another choice of orbitals often changes a share by 10 to 60% of itself, and typically moves a centre by 0.1 eV, or by 0.3 for an early metal's d and 0.7 for a metal's p."}, "notes": ["Our DFT code projects the states on free atoms' orbitals, made orthogonal by Löwdin's method, and our own script averages over energy, so counts and shares are approximate.", "A shell's centre is the mean energy of the middle 80% of its filled states, over all its element's atoms, and its marks are the means around their 10% and 90% points. Its count includes its share of the bonds, so a formally empty shell has one too.", "In our tests against measurement (in arXiv:1505.05245 and arXiv:2007.11150), r²SCAN put the d states of Zn and Cd 1.6 to 3.2 eV too high.", "Energies are from the Fermi level, and states are counted down to −17 eV. A shell may have gaps between its marks, so its centre is a mean and needn't be a level. Weight in a distant band can pull a mark far out, and the centre too.", "Densities of states are of both spins, and are converged to about 5%, except beside narrow peaks and in dips. Those at the Fermi level are averaged over about 0.1 eV, so beside a steep edge they take in its tail.", "The empty d shell of Ca is projected on for the shares, and not for the counts.", "The d shell of Ca is wide enough to take in part of the neighbours' states, so its weight at the Fermi level can be too high."], "caution": "Some of these results are doubtful; see the notes after them.", "structure": {"cell": {"a": 11.239, "b": 6.733, "c": 7.669, "beta": 109.09}, "sites": [["Ca", "8f", 0.1601, 0.0905, 0.1392], ["Mg", "8f", 0.0986, 0.3833, 0.4609], ["Zn", "4e", 0, 0.7291, 0.25]], "relaxed_in": "r²SCAN", "starting_structure": "a calculated one from the Alexandria database"}, "values": {"filled_shells": {"Zn 3d": {"electrons_per_atom": 10.0, "centre_eV": -7.18, "lower_mark_eV": -7.2, "upper_mark_eV": -7.1}}, "states_at_the_fermi_level_per_eV_per_atom": 0.67, "mean_states_per_eV_per_atom_in_ranges_from_the_fermi_level": {"−1.5 to 0 eV": 0.52, "−0.3 to 0 eV": 0.64, "0 to 0.3 eV": 0.57, "0 to 1.5 eV": 0.66}, "shares_at_the_fermi_level_percent": {"Ca 3d": 46, "the rest": 54}, "states_at_the_fermi_level_per_eV_per_atom_of_its_element": {"Ca 3d": 0.76, "Zn 3d": 0.005}}, "ground_state": {"method": "r²SCAN", "program": "our DFT code", "energy_above_hull_meV_per_atom": 59, "magnetic_order": "none"}, "notes_on_the_results": {"notes": ["Within 1.5 eV of the Fermi level the density of states, per eV and atom and averaged over about 0.1 eV, is highest (0.75) at the upper end of that range. Within 1.5 eV of the Fermi level it is lowest (0.37) at −1.45 eV.", "The rest of the states lies in shells that aren't named, such as most elements' outer s, or in no orbital, as between the atoms. At the Fermi level it is so large that the named shells are a poor description. Most metals' empty p shells aren't projected on, so their neighbours' counts and shares take in part of that weight."]}, "run_times": {"this_property": ["Our DFT code, r²SCAN single point with density of states, 2 runs (10 atoms, 180 k-points, 1,296-point k-mesh for the density of states): 47 to 49 s each on 16 vCPUs (Intel Xeon).", "Of these, the runs added for the analysis of the shells (methods run: r²SCAN) used 13 vCPU-minutes.", "Of these, the runs added for the analysis of the Fermi level (methods run: r²SCAN) used 13 vCPU-minutes.", "A calculation may also rest on runs that weren't added for it."]}}